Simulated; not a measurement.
{"series": "Guests making the same hops into vacancies of amorphous TaC, in which only the guest changes", "guest": "Si", "host": "amorphous TaC", "what": "One Si atom on a site of Ta, hopping into a vacancy of that site's element beside it. A real glass needn't diffuse by vacancies, which can close up, above all when it's warm.", "method": "Plane-wave PAW DFT in our DFT code, in neutral cells at the host's own lattice, with a Gaussian smearing of 0.1 eV and no vibrational terms. r²SCAN relaxed the atoms to about 0.025 eV/Å, and ran climbing-image elastic bands to 0.06, at the one k-point (¼, ¼, ¼) and without the program's default test that a top has only one unstable direction. Its energies are single points with a search for lower electronic states, on a shifted 2×2×2 mesh, with a smooth cutoff centred on 510 eV, and are extrapolated to no smearing. PBEsol and RPBE have the same structures, scaled to the host's volume in that functional, with no relaxation or search of their own, so a very low barrier can come out negative. They start from r²SCAN's state, or for a foreign guest from V to Ni afresh, with a moment on it.", "search": "The learned potential PET-MAD-S 1.6 tried 24 random vacancies, each with up to three of its nearest like atoms. 20 stayed open at both ends of a hop with a barrier, and each took its easiest such hop. r²SCAN ran 12 of them for the host's own atom, and these are among those that it confirmed. So they aren't a fair sample of all its sites, and probably favour that atom over a guest. A guest starts from that atom's band. The potential also relaxed three bowed paths for it, and r²SCAN ran the lowest that went another way, if that was about as low. Other neighbours' hops, and the vacancy's way back round the guest, weren't tried.", "definitions": "The substitution energy is that of exchanging a host atom for the guest, with both elements as reservoirs. It and the binding count from any lower state to which the host relaxed once its atom was put back (host_settled_by_eV). A vacancy's formation energy is against its own element too. The binding is positive where the guest makes the vacancy cheaper to form. The barrier is the path's top over its start. The activation over the host's own atom is the guest's barrier, less that atom's on the same hop and less the binding. An element's reference is its crystal, relaxed in each functional: diamond-type Si; body-centred cubic Ta. A rate is (kT/h) exp(−barrier/kT), with that prefactor assumed, for a guest that is already at the start. It ignores the hop back, and so is no rate of diffusion. Neighbours lie within 0.45 Å of the sum of the two covalent radii. Charges and volumes are Bader's, and are null where the program warned of unstable basins at or beside the guest, and for Be, whose charges proved erratic. Moments are Hirshfeld's, and in a host that is otherwise no magnet a small one on the cell alone may be an artefact. atoms_near lists those within 3.6 Å of the guest, by their x, y and z from it in Å. band is at the one k-point, and gives each image's distance of the guest from its start in Å, and its energy in eV. Of the other bands, an unfinished one was usually stopped as too high, so its top is no saddle, and one to no well ends under 0.05 eV below its top. band's_warnings are the program's own codes. estimated_change_at_a_relaxed_volume_eV comes from the pressures and the bulk modulus, and isn't included in any value.", "lab_check": "This sort of host hasn't been checked. In metallic glasses, changes between guests in the main method's mean activation over the host's own atom missed those in measured activation energies of diffusion by 105% of their size.", "known_errors": "Sites differ, and one guest's barriers in one host scatter by a median 60% of their mean. A missed path leaves a barrier too high. Twice as many bowed paths from another seed moved 48 barriers by a mean of 0.000 eV (0.0% of their mean size). Going from the one k-point to the mesh moved 1309 barriers of voids and vacancies by a mean of 0.05 eV (5% of their mean size), and a 3×3×3 mesh then moved 16 voids' barriers by a mean of 0.02 eV (1% of their mean size). VASP's r²SCAN, on the same structures, differed from 23 barriers by a mean of 0.005 eV (0.5% of their mean size). The test of a top's order left 13 voids' barriers unchanged, 12 of them in metallic glasses. Three more, in trial cells of nitrides, gave no comparison, as the repeat found a lower start. No larger cell was tried.", "the_host": {"cells": "3 periodic cells with no surface, chosen from four or five for a low energy and no strong Bragg peak, though so small a cell can be partly ordered or demixed. Learned potentials quenched them from the melt (NEP89, under 1 GPa, at about 800 K/ps; PET-MAD-S 1.6 at about 400 K/ps). The learned PET-MAD-S 1.6 annealed each briefly and kept whichever of 440 or more local disturbances, swaps of unlike atoms among them, lowered it, and r²SCAN relaxed it to about zero stress. Such a glass can still settle further, and a deposited film can be more porous, less pure or crystalline.", "atoms_in_a_cell": {"C": 56, "Ta": 56}, "in_r²SCAN_without_spin": {"density_g_cm3": 13.17, "one_cell's_rough_bulk_modulus_GPa": 240, "states_at_the_Fermi_level_per_eV_and_atom": 0.29, "mean_Bader_charges_e": {"C": -1.66, "Ta": 1.66}}}, "over_the_hops": {"on_Ta_sites": {"substitution_energy_eV": {"count": 4, "mean": {"r²SCAN": 2.76, "PBEsol": 2.62, "RPBE": 2.56}, "r²SCAN's_range": [2.35, 3.07], "r²SCAN's_standard_error": 0.17, "methods'_agreement_beyond_0.05_eV": {"on_each_member's_sign": {"agree": 4, "disagree": 0}, "on_each_pair's_order": {"agree": 5, "disagree": 1}}}, "binding_to_the_vacancy_eV": {"count": 1, "mean": {"r²SCAN": 0.57, "PBEsol": 0.47, "RPBE": 0.54}, "methods'_agreement_beyond_0.05_eV": {"on_each_member's_sign": {"agree": 1, "disagree": 0}}}, "barrier_eV": {"count": 2, "mean": {"r²SCAN": 0.58, "PBEsol": 0.38, "RPBE": 0.5}, "r²SCAN's_range": [0.51, 0.66], "r²SCAN's_standard_error": 0.08, "methods'_agreement_beyond_0.05_eV": {"on_each_member's_sign": {"agree": 2, "disagree": 0}, "on_each_pair's_order": {"agree": 1, "disagree": 0}}}, "activation_over_the_host's_own_atom_eV": {"count": 1, "mean": {"r²SCAN": -1.67, "PBEsol": -2.0, "RPBE": -1.65}, "methods'_agreement_beyond_0.05_eV": {"on_each_member's_sign": {"agree": 1, "disagree": 0}}}}}, "hops": [{"hop": 1, "cell": 1, "between_sites_of": "Ta", "no_barrier": "From both sites the guest relaxed to within 1 Å of one place, so it makes no hop between them.", "left_the_site": "With no vacancy beside it, the guest slid 1.3 Å off the site.", "no_binding": "The guest's places with and without the vacancy are 2.2 Å apart, so the difference between two sites would count as binding.", "doubts": ["At the start, the guest lies over 1 Å from its place in the hop of the host's own atom."], "substitution_energy_eV": {"r²SCAN": 2.61, "PBEsol": 2.64, "RPBE": 2.47}, "barrier_of_the_host's_own_atom_eV": {"r²SCAN": 0.95, "PBEsol": 1.05, "RPBE": 0.99}, "in_r²SCAN": {"with_no_vacancy": {"distance_from_the_site_Å": 1.3, "neighbours": {"C": {"count": 2, "shortest_Å": 1.82, "mean_Å": 1.84}, "Ta": {"count": 5, "shortest_Å": 2.46, "mean_Å": 2.7}}, "charge_e": 1.25, "volume_Å³": 11.6, "moment_μB": 0.0}, "at_the_start": {"neighbours": {"C": {"count": 4, "shortest_Å": 1.82, "mean_Å": 1.93}, "Ta": {"count": 3, "shortest_Å": 2.75, "mean_Å": 3.07}}, "charge_e": 2.74, "volume_Å³": 5.2, "moment_μB": 0.0, "atoms_near": "C 0.88 -0.07 1.60; C 0.57 -1.34 -1.13; C -0.26 1.25 -1.42; C -1.97 0.30 0.73; C -1.34 0.52 -2.04; Ta -1.09 -0.65 2.44; C 0.23 2.88 1.36; Ta -0.25 -3.21 -0.24; Ta 0.44 0.03 -3.21; Ta -2.86 -1.70 0.18; C -1.54 -2.57 1.48; Ta -2.90 1.51 -0.78; Ta 0.89 1.61 2.90; C -1.93 -2.47 -1.52; C 0.39 3.51 0.10; Ta 1.27 2.77 -1.81"}}}, {"hop": 2, "cell": 2, "between_sites_of": "Ta", "no_barrier": "The guest hardly rests at its start, as its path rises by under 0.05 eV, on the band or in the single points.", "no_binding": "The guest's places with and without the vacancy are 1.0 Å apart, so the difference between two sites might count as binding.", "substitution_energy_eV": {"r²SCAN": 2.35, "PBEsol": 2.12, "RPBE": 2.22}, "barrier_of_the_host's_own_atom_eV": {"r²SCAN": 1.48, "PBEsol": 1.48, "RPBE": 1.42}, "vacancy's_formation_energy_with_no_guest_eV": {"r²SCAN": 2.58, "PBEsol": 2.63, "RPBE": 2.32}, "in_r²SCAN": {"with_no_vacancy": {"distance_from_the_site_Å": 0.5, "neighbours": {"C": {"count": 4, "shortest_Å": 1.87, "mean_Å": 1.91}, "Ta": {"count": 4, "shortest_Å": 2.67, "mean_Å": 2.76}}, "charge_e": 2.71, "volume_Å³": 4.9, "moment_μB": 0.0}, "at_the_start": {"neighbours": {"C": {"count": 3, "shortest_Å": 1.78, "mean_Å": 1.84}, "Ta": {"count": 3, "shortest_Å": 2.47, "mean_Å": 2.76}}, "charge_e": 2.43, "volume_Å³": 7.3, "moment_μB": 0.0, "atoms_near": "C 0.21 -1.27 1.23; C -1.04 1.33 -0.78; C 1.76 0.68 0.04; Ta 0.44 2.30 0.81; Ta 2.42 -1.33 0.48; C -1.13 1.44 2.29; Ta -1.18 -2.71 0.63; C -0.94 -2.69 -1.41; C -2.84 -1.48 0.51; C 0.98 0.12 -3.13; Ta 2.15 1.58 -1.93; C -1.26 0.43 3.23; Ta -2.46 2.50 0.48; Ta -2.68 0.93 -2.17"}}}, {"hop": 3, "cell": 2, "between_sites_of": "Ta", "no_binding": "The guest's places with and without the vacancy are 1.1 Å apart, so the difference between two sites might count as binding.", "barrier_eV": {"r²SCAN": 0.51, "PBEsol": 0.34, "RPBE": 0.38}, "end_over_start_eV": {"r²SCAN": -1.5, "PBEsol": -1.2, "RPBE": -1.4}, "substitution_energy_eV": {"r²SCAN": 3.07, "PBEsol": 2.69, "RPBE": 2.72}, "barrier_of_the_host's_own_atom_eV": {"r²SCAN": 1.49, "PBEsol": 1.47, "RPBE": 1.4}, "vacancy's_formation_energy_with_no_guest_eV": {"PBEsol": 3.8, "RPBE": 3.34}, "log10_of_the_hop's_rate_per_s": {"100 °C": {"r²SCAN": 6.0, "PBEsol": 8.3, "RPBE": 7.8, "spread": 2.3}, "400 °C": {"r²SCAN": 9.4, "PBEsol": 10.6, "RPBE": 10.3, "spread": 1.2}}, "in_r²SCAN": {"with_no_vacancy": {"distance_from_the_site_Å": 0.7, "neighbours": {"C": {"count": 2, "shortest_Å": 1.89, "mean_Å": 1.91}, "Ta": {"count": 6, "shortest_Å": 2.67, "mean_Å": 2.82}}, "charge_e": 1.12, "volume_Å³": 11.9, "moment_μB": 0.0}, "at_the_start": {"neighbours": {"C": {"count": 4, "shortest_Å": 1.86, "mean_Å": 1.94}, "Ta": {"count": 5, "shortest_Å": 2.7, "mean_Å": 3.0}}, "charge_e": 2.66, "volume_Å³": 6.0, "moment_μB": 0.0, "atoms_near": "C 1.50 -0.95 0.57; C -1.00 -0.56 1.58; C -0.70 -1.41 -1.17; C -0.34 1.57 -1.14; Ta -2.01 0.19 -1.79; Ta 0.96 -2.63 -0.48; Ta -1.82 -2.29 0.57; C -1.41 2.16 1.59; Ta -2.98 0.85 0.89; Ta 0.68 -1.93 2.53; C -2.37 -0.64 2.29; C 1.38 1.80 2.61; Ta 1.11 3.12 -1.01; Ta -0.78 0.92 3.26; Ta 0.08 -1.56 -3.12"}, "at_the_top": {"neighbours": {"C": {"count": 3, "shortest_Å": 1.9, "mean_Å": 1.97}, "Ta": {"count": 6, "shortest_Å": 2.88, "mean_Å": 2.97}}, "charge_e": 2.38, "volume_Å³": 7.1, "moment_μB": 0.0, "atoms_near": "C -1.36 1.32 -0.17; C 0.57 -1.21 1.37; C 0.39 -0.29 -2.03; C 1.75 1.68 0.11; C -1.77 -1.80 -0.17; Ta 1.84 1.14 -1.90; Ta 0.03 2.92 0.00; Ta -0.99 -1.89 -2.07; Ta -0.08 -2.94 0.54; Ta -2.95 -0.10 -0.56; Ta -1.14 1.24 -2.51; C 0.81 -2.78 -1.35"}, "moving_most_across_the_top": "the guest", "at_the_end": {"neighbours": {"C": {"count": 4, "shortest_Å": 1.78, "mean_Å": 1.87}, "Ta": {"count": 2, "shortest_Å": 2.86, "mean_Å": 3.06}}, "charge_e": 2.87, "volume_Å³": 4.5, "moment_μB": 0.0}, "jump_Å": 2.65, "neighbours_left_behind": 8, "other_atoms_that_moved_over_1_Å": [], "band": [[0.0, 0.0], [0.1, 0.35], [0.2, 0.37], [0.8, 0.4], [1.5], [1.6, 0.22], [1.7, 0.38], [2.0, -0.01], [2.5, -0.74], [2.7, -1.0], [2.6, -1.47]], "other_bands'_tops_eV": ["0.65"], "moved_with_spin": false, "rise_in_the_cell's_pressure_from_start_to_top_GPa": 0.21, "estimated_change_at_a_relaxed_volume_eV": {"barrier": 0.01}}}, {"hop": 4, "cell": 3, "between_sites_of": "Ta", "doubts": ["Some of these results are doubtful; see the notes after them."], "barrier_eV": {"r²SCAN": 0.66, "PBEsol": 0.43, "RPBE": 0.61}, "end_over_start_eV": {"r²SCAN": 0.21, "PBEsol": -0.01, "RPBE": 0.13}, "substitution_energy_eV": {"r²SCAN": 3.0, "PBEsol": 3.03, "RPBE": 2.81}, "binding_to_the_vacancy_eV": {"r²SCAN": 0.57, "PBEsol": 0.47, "RPBE": 0.54}, "activation_over_the_host's_own_atom_eV": {"r²SCAN": -1.67, "PBEsol": -2.0, "RPBE": -1.65}, "barrier_of_the_host's_own_atom_eV": {"r²SCAN": 1.77, "PBEsol": 1.96, "RPBE": 1.72}, "vacancy's_formation_energy_with_no_guest_eV": {"r²SCAN": 3.44, "PBEsol": 4.07, "RPBE": 3.24}, "log10_of_the_hop's_rate_per_s": {"100 °C": {"r²SCAN": 4.0, "PBEsol": 7.1, "RPBE": 4.6, "spread": 3.1}, "400 °C": {"r²SCAN": 8.2, "PBEsol": 10.0, "RPBE": 8.6, "spread": 1.8}}, "in_r²SCAN": {"with_no_vacancy": {"distance_from_the_site_Å": 0.7, "neighbours": {"C": {"count": 2, "shortest_Å": 1.86, "mean_Å": 1.93}, "Ta": {"count": 4, "shortest_Å": 2.61, "mean_Å": 2.89}}, "charge_e": 1.01, "volume_Å³": 12.6, "moment_μB": 0.0}, "at_the_start": {"neighbours": {"C": {"count": 1, "shortest_Å": 1.84, "mean_Å": 1.84}, "Ta": {"count": 4, "shortest_Å": 2.56, "mean_Å": 2.86}}, "charge_e": 0.57, "volume_Å³": 17.5, "moment_μB": 0.0, "atoms_near": "C -1.68 0.53 0.52; Ta 1.30 -1.66 1.45; Ta -1.41 -0.54 2.27; C 0.72 -0.92 -2.57; Ta -2.33 1.52 -1.17; C 2.19 2.02 0.78; Ta 1.46 1.16 2.51; C 0.38 -3.11 -0.03; Ta 1.73 -2.40 -1.49; C 1.40 2.12 -2.28; Ta -0.67 0.35 -3.40; C -1.12 3.41 0.03"}, "at_the_top": {"neighbours": {"C": {"count": 1, "shortest_Å": 1.79, "mean_Å": 1.79}, "Ta": {"count": 3, "shortest_Å": 2.67, "mean_Å": 2.78}}, "charge_e": 0.96, "volume_Å³": 16.8, "moment_μB": 0.0, "atoms_near": "C -0.84 0.96 1.24; C -1.56 0.54 -1.74; C 1.90 -0.53 -1.77; Ta 0.45 0.78 -2.52; Ta -1.44 2.36 -0.25; Ta -0.17 -0.11 2.88; C 1.67 -2.62 0.64; C -1.21 -3.19 0.47; C -0.58 -2.55 -2.32"}, "moving_most_across_the_top": "the guest", "at_the_end": {"neighbours": {"C": {"count": 2, "shortest_Å": 1.82, "mean_Å": 1.86}, "Ta": {"count": 4, "shortest_Å": 2.69, "mean_Å": 2.76}}, "charge_e": 1.29, "volume_Å³": 12.8, "moment_μB": 0.0}, "jump_Å": 2.45, "neighbours_left_behind": 2, "other_atoms_that_moved_over_1_Å": [], "band": [[0.0, 0.0], [0.2, 0.12], [0.2, 0.12], [0.6, 0.28], [1.4, 0.69], [2.1, 0.29], [2.4, 0.12], [2.5, 0.1]], "moved_with_spin": false, "rise_in_the_cell's_pressure_from_start_to_top_GPa": -0.27, "estimated_change_at_a_relaxed_volume_eV": {"barrier": 0.02}}, "notes_on_the_results": {"doubts": ["At the end, the guest lies over 1 Å from its place in the hop of the host's own atom."]}}], "run_times": ["r²SCAN relaxations and elastic bands in our DFT code, for a hop into a vacancy, 4 runs (111 atoms): 25 to 54 s each on one H200.", "searches for lower electronic states, and single points in r²SCAN, PBEsol and RPBE, in our DFT code, 6 runs (111 to 112 atoms): 33 to 118 s each on one H200.", "a search for paths on the learned potential PET-MAD-S 1.6, 4 runs (111 atoms): 470 to 618 s each on 4 vCPUs (AMD EPYC).", "r²SCAN relaxations and elastic bands in our DFT code, for a hop into a vacancy, 4 runs (111 atoms): 482 to 3,524 s each on 16 vCPUs (AMD EPYC, AMD EPYC 9755, Intel Xeon).", "searches for lower electronic states, and single points in r²SCAN, PBEsol and RPBE, in our DFT code, 7 runs (111 to 112 atoms): 922 to 7,205 s each on 16 vCPUs (AMD EPYC 9755, Intel Xeon).", "r²SCAN relaxations in our DFT code, of a guest on the host's site, 4 runs (112 atoms): 283 to 452 s each on 8 vCPUs (AMD EPYC).", "searches for lower electronic states, and single points in r²SCAN, PBEsol and RPBE, in our DFT code, 2 runs (111 to 112 atoms): 33 to 108 s each on one H100.", "r²SCAN relaxation of an element's crystal in our DFT code, 2 runs (1 to 2 atoms): 6 to 11 s each on 8 vCPUs (AMD EPYC).", "PBEsol relaxation of an element's crystal in our DFT code, 2 runs (1 to 2 atoms): 5 to 8 s each on 8 vCPUs (AMD EPYC).", "RPBE relaxation of an element's crystal in our DFT code, 2 runs (1 to 2 atoms): 6 to 9 s each on 8 vCPUs (AMD EPYC)."]}